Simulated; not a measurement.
{"property": "XPS core-level shifts at a defect", "host": "α-quartz SiO₂", "formula": "SiO2", "space_group": "P3_221", "defect": "S on a site of O next to an interstitial O", "symbol": "S_O–O_i(0)", "charge": 0, "series": ["Core-level shifts of S in α-quartz SiO₂", "Core-level shifts of the host's atoms around a guest on a site of O next to an interstitial O in α-quartz SiO₂"], "method": "Every value is calculated by DFT, and not measured, in the plane-wave PAW program VASP 6.6.1. The cell has 144 sites, on a lattice from r²SCAN in our DFT code, with one mean-value k-point, a cutoff of 410 eV and the PAW files O, S_GW and Si_GW. The start is the lowest state of this charge in an earlier search of many sites, shapes and spins, in r²SCAN and HSE06. Its relaxation is in the meta-GGA r²SCAN, as a closed shell. That state's bonds, charges and core levels are used to choose at most three atoms, within 5.5 Å of the defect. On that structure, r²SCAN, the screened hybrid HSE06 and the GGA PBEsol give each one's binding energy as the difference of two total energies (ΔSCF), without and with a whole core hole. Its electron leaves the cell, the valence electrons relax, and the atoms and the other core electrons are held. The hole has no spin, and there is no spin–orbit coupling. Such an energy holds a constant of the PAW file, so only its shift is given, from a reference in the same supercell. Our own code aligns each cell with the perfect one by its far atoms' core levels, and takes out the potential of a charged defect's images, as Kumagai and Oba's point charges (Phys. Rev. B 89, 195205) in the crystal's calculated static permittivity. Bader charges are from critic2, with the smooth valence density summed in the whole density's basins, so they can differ from all-electron ones. The warm-ups start from neutral atoms' density, which in a charged cell draws a harmless warning from VASP's mixer (BRMIX).", "definitions": "A positive shift is to a higher binding energy. It's that between two peaks of one sample, with one Fermi level, in the limit of few defects. A defect that moves the Fermi level also moves all the peaks together, which isn't counted. A charged defect's own potential is counted, with no screening by free carriers or by a nearby defect of the other sign. The initial-state part is from the Kohn–Sham core level in the ground state, and the screening part is the rest, which is negative where the electrons screen the hole better than at the reference. The final state is the one that an SCF with a closed shell reached, and there are no satellites, widths or intensities. Few atoms lie beside a dilute defect, so a shift doesn't show that its peak could be seen. A small v is a vacancy.", "lab_check": "This method missed its lab check, whose mark was a mean miss of 25%. On 36 shifts of a host's atom with one or two known bonds changed, r²SCAN's mean miss was 0.63 eV, or 56% of the measured shifts' mean size (59% in HSE06 and 52% in PBEsol). Of the 34 that were measured at 0.3 eV or more, it gave 33 the right sign and 1 almost no shift, but it gave the smaller shift of Si–H in silicon the wrong sign. All are lines of O, C, Si, Ge or As, so no metal's line was checked, and none was measured at a lone defect in a bulk crystal. They are of the same bond at a surface, at an interface or in a film, where its strain, screening and charge differ. Our shift was too large in 13 of the 14 where our defect was charged (mostly O–H), and too small in 15 of the 22 where it was neutral. On 6 shifts between two forms of a guest, mostly in heavily doped or implanted samples, r²SCAN's mean miss was 2.55 eV (89%), with every sign right. Most of that miss is from two shifts in SiO₂ between forms of opposite charge, which it made about 2.5 times too large.", "known_error": "In our tests in r²SCAN, a cell about twice as large moved 35 shifts at 16 charged defects by a mean 0.02 eV (1.5% of their mean size) and at most 0.08, and 12 shifts at 6 neutral ones by a mean 0.04 eV (6%) and at most 0.15, at a deep defect in silicon. A cutoff of 600 eV with harder PAW files for the light elements moved 20 shifts by a mean 0.01 eV (0.7%). Like atoms' core levels in the perfect cells differ by up to 0.04 eV, and mostly by under 0.01, so a shift of under 0.1 eV means little. Searching 61 defects again, with three times the random moves, found a lower state at 7 of their 183 stable charges (4%).", "notes": ["In our tests on a few gas molecules, the frozen core of this PAW file for S made S 2p shifts about 6% larger than all-electron ΔSCF's in PySCF.", "In our tests on a few gas molecules, the frozen core of this PAW file for Si made Si 2p shifts about 10% larger than all-electron ΔSCF's in PySCF with bonds to F or Cl, and about 20% with bonds to O."], "lines": [{"line": "S 2p", "atom": "S1", "which": "the defect's own S", "neighbours_in_r²SCAN": "1 O at 1.69 Å and 1 Si at 2.07 Å", "Bader_charge_in_r²SCAN_e": -0.18, "against": "the line of S_O(0) in the same crystal", "shift_eV": {"r²SCAN": 1.22, "HSE06": 1.28, "PBEsol": 1.15}, "agreement_between_methods": "The three methods agree on the sign. They span 0.13 eV, or 11% of their mean size.", "parts_in_r²SCAN_eV": {"initial_state": 1.09, "screening": 0.13}, "alignment_and_images_included_in_r²SCAN_eV": 0.04, "reference_sites_in_r²SCAN": [{"neighbours": "2 Si at 2.07 to 2.08 Å", "Bader_charge_e": -1.39}]}, {"line": "Si 2p", "atom": "Si3", "which": "the Si whose bonds the defect changes most, or one of several such, which is on or near a site of its own, 2.1 Å from the nearest part of the defect", "neighbours_in_r²SCAN": "3 O at 1.61 Å and 1 S at 2.07 Å", "Bader_charge_in_r²SCAN_e": 3.12, "against": "the line of Si in the perfect crystal", "shift_eV": {"r²SCAN": -0.58, "HSE06": -0.54, "PBEsol": -0.55}, "agreement_between_methods": "The three methods agree on the sign. They span 0.04 eV, or 7% of their mean size.", "parts_in_r²SCAN_eV": {"initial_state": -0.15, "screening": -0.43}, "alignment_and_images_included_in_r²SCAN_eV": 0.11, "reference_sites_in_r²SCAN": [{"neighbours": "4 O at 1.61 to 1.62 Å", "Bader_charge_e": 3.23}]}, {"line": "O 1s", "atom": "O2", "which": "the O whose bonds the defect changes most, or one of several such, which is on or near a site of its own, 1.7 Å from the nearest part of the defect", "neighbours_in_r²SCAN": "1 Si at 1.63 Å and 1 S at 1.69 Å", "Bader_charge_in_r²SCAN_e": -1.34, "against": "the line of O in the perfect crystal", "shift_eV": {"r²SCAN": -0.06, "HSE06": -0.06, "PBEsol": -0.07}, "agreement_between_methods": "The three methods agree that it's within 0.1 eV of zero. They span 0.01 eV.", "parts_in_r²SCAN_eV": {"initial_state": 0.58, "screening": -0.64}, "alignment_and_images_included_in_r²SCAN_eV": 0.11, "reference_sites_in_r²SCAN": [{"neighbours": "2 Si at 1.61 to 1.62 Å", "Bader_charge_e": -1.62}]}], "structure_in_r²SCAN": {"shape": "One S lies 0.99 Å from a 2-fold site of O, with 1 O at 1.69 Å and 1 Si at 2.07 Å. Of the host's other atoms, these have drawn apart: Si–O from 1.62 to 2.71 Å.", "largest_force_eV_per_Å": 0.03, "triplet_above_the_closed_shell_at_this_structure_and_k_point_eV": 3.19, "nearest_and_most_shifted_atoms": {"columns": "atom, x, y and z (Å from the defect's middle), Bader charge (e), and initial-state shift (eV; O 1s, S 2p and Si 2p) from its own site in the perfect crystal, or for one of the defect's own atoms from its reference", "rows": ["S1 0.000 0.000 0.000 -0.18 +1.09", "O2 -0.257 1.067 1.285 -1.34 +0.58", "Si3 1.160 1.387 -0.999 +3.12 -0.15", "Si4 -1.870 1.284 1.415 +3.21 -0.17", "O5 1.387 0.500 -2.328 -1.61 +0.08", "O6 -0.191 -2.888 -0.004 -1.62 -0.05", "O7 2.474 1.693 -0.114 -1.61 +0.15", "O8 -2.188 -1.666 -1.275 -1.62 -0.09", "O9 -2.519 -0.133 1.805 -1.62 +0.04", "O10 0.441 2.782 -1.356 -1.61 +0.16", "O11 -2.587 1.774 0.058 -1.61 +0.05", "O12 0.910 -2.090 2.298 -1.62 +0.02", "O13 2.730 -0.262 1.737 -1.61 +0.00", "O14 2.865 -1.487 -1.365 -1.62 +0.17", "Si15 2.094 -0.913 -2.663 +3.22 +0.03", "Si16 -1.677 -3.033 -0.602 +3.23 -0.08", "O17 0.931 0.164 3.663 -1.61 -0.15", "O18 0.988 -1.986 -3.137 -1.62 +0.14"]}, "references": {"S_O(0)": "One S lies 0.62 Å from a 2-fold site of O, with 2 Si at 2.07 to 2.08 Å."}, "primitive_cell_Å": ["4.9192 0.0000 0.0000", "-2.4596 4.2602 0.0000", "0.0000 0.0000 5.4160"], "supercell_matrix": [[-2, 1, 0], [-2, -3, 0], [2, 1, 2]], "nearest_image_Å": 13}, "run_times": ["r²SCAN relaxation in VASP, with core levels and a triplet's single point, 2 runs (144 to 145 atoms): 776 to 1,384 s each on 16 vCPUs (AMD EPYC).", "r²SCAN relaxation of the perfect cell in VASP, with core levels and Bader charges (144 atoms): 271 s on 16 vCPUs (Intel Xeon).", "r²SCAN single point in VASP, and its Bader charges in critic2, 3 runs (144 to 145 atoms): 181 to 191 s each on 16 vCPUs (AMD EPYC).", "r²SCAN single points without a core hole and with each, in VASP, from a semilocal warm-up, 4 runs (144 to 145 atoms): 248 to 561 s each on 16 vCPUs (AMD EPYC, Intel Xeon).", "HSE06 single point without a core hole, in VASP, from a semilocal warm-up, 3 runs (144 to 145 atoms): 608 to 708 s each on 16 vCPUs (AMD EPYC).", "HSE06 single point with a core hole, in VASP, from a semilocal warm-up, 6 runs (144 to 145 atoms): 463 to 1,044 s each on 16 vCPUs (AMD EPYC, Intel Xeon).", "PBEsol single points without a core hole and with each, in VASP, from a semilocal warm-up, 4 runs (144 to 145 atoms): 152 to 364 s each on 16 vCPUs (AMD EPYC).", "PBEsol single point without a core hole, in VASP, from a semilocal warm-up (144 atoms): 74 s on 16 vCPUs (Intel Xeon)."]}